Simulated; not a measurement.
{"formula": "CaCoGa3", "space_group": "Pnma", "property": "magnetic ground state among collinear orders", "method": {"name": "r²SCAN", "program": "dft", "known_error": "On metals of V to Ni other than oxides and halides in our tests, it told rightly whether a magnet has a net moment or is an antiferromagnet in 82 of 96, made strong magnets' net moments 14% too large on average, and gave moments to 13 of 22 that have no magnetic order. Its competing phases and elements may have used any of our builds. Put on one zero, their energies agreed within 0.13 meV per atom in nine of ten, but about one magnetic run in fifty ended in another state."}, "notes": ["The moments are spins alone, and a site's is that within a sphere whose radius is about 0.4 of its atom's shortest bond.", "r²SCAN puts the magnetic metals Cr, Fe and Co too low in energy beside many of their compounds, so one that has been made can seem unstable, most of all where that element is among its competing phases.", "Plain r²SCAN's moments in the antiferromagnetic metals that we tested were about right where the measured ones are large, but 1 to 2 μB too high where those are about 2 μB or less. Plain r²SCAN also gives moments, small or large, to many metals that have no magnetic order."], "caution": "Some of these results are doubtful; see the notes after them.", "structure": {"cell": {"a": 8.199, "b": 4.059, "c": 10.573}, "sites": [["Ca", "4c", 0.19, 0.25, 0.0082], ["Co", "4c", 0.1067, 0.25, 0.3524], ["Ga", "4c", 0.0545, 0.25, 0.5801], ["Ga", "4c", 0.3584, 0.25, 0.7231], ["Ga", "4c", 0.3794, 0.25, 0.2814]], "relaxed_in": "r²SCAN", "starting_structure": "a calculated one from the Alexandria database"}, "values": {"magnetic_order": "antiferromagnetic", "kind_of_order_is_decided_in_this_method": true, "net_moment_μB_per_formula_unit": 0.0, "site_moments_μB": {"Co": [0.84, -0.84]}, "list_of_orders": [{"order": "the ground state's order (spins opposed in all of the Co–Co pairs at 4.06 Å, half at 4.10 Å and none at 4.62 Å)", "energy_meV_per_magnetic_atom": -15.0}, {"order": "spins opposed in none of the Co–Co pairs at 4.06 Å, all at 4.10 Å and none at 4.62 Å (0.4 μB on Co)", "energy_meV_per_magnetic_atom": -1.0}, {"order": "spins opposed in all of the Co–Co pairs at 4.06 Å, half at 4.10 Å and half at 4.62 Å (0.3 μB on Co)", "energy_meV_per_magnetic_atom": -0.6}, {"order": "parallel spins (0.2 μB on Co)", "energy_meV_per_magnetic_atom": 0}]}, "ground_state": {"method": "r²SCAN", "program": "dft", "energy_above_hull_meV_per_atom": 75}, "notes_on_the_results": {"notes": ["By their coarse meshes of k-points, the list's energies can be several meV off.", "Spins are opposed in all of the Co–Co pairs at 4.06 Å and in half at 4.11 Å. The spins form (010) layers 2.0 Å apart, two up and two down.", "This is the lowest state found from 12 collinear starts. The list's distances and energies, per Co, are from rougher runs with fewer k-points, on the structure relaxed from parallel spins. With the two compared states relaxed and with the full k-points, this state lies 14.8 meV per Co below the state without moments."]}}